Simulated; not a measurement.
{"material": "amorphous Hf₅₁Al₃₆Zr₁₃ oxide", "family": "amorphous high-κ oxides", "design": {"base": "Hf", "second": "Al", "second_percent": 36, "third": "Zr", "third_percent": 13, "fourth": null, "fourth_percent": 0, "nitrogen": 0}, "nominal_atomic_percent": {"Al": 12.77, "Hf": 18.09, "O": 64.54, "Zr": 4.61}, "method": "One cell of this glass, which learned potentials quenched from the melt and DFT then relaxed. One cell's values scatter about the glass's. Springs kept the hot anions from pairing. So fast a quench leaves more disorder than a real glass has, and the composition may really crystallise or unmix. VASP then calculated the cells in r²SCAN+rVV10 at one k-point, without spin. A learned potential proposes how the ions follow a strain or a field, and directions in which it slides are pinned. That can leave one cell's modulus a fifth too high. The moduli are Voigt's averages, an upper bound. Neighbours are counted within 1.32 times the cation's usual distance to its three nearest anions, and their means are over the cations. The mean bond length averages each kind of bond's median. The formation energy is from the elements' crystals and molecules, with no correction. The electrons' responses are plain r²SCAN's. The spectrum is of independent electrons on a finer mesh, with the empty bands raised by HSE06's shift. Tauc's line is fitted where α is 30,000 to 200,000 per cm, and no gap is given where it ends well below the cells' lowest transitions. The index is at 633 nm, from ε∞ in a finite field, with that spectrum's dispersion.", "check_against_measurements": {"summary": "Against measurements on dense films and bulk glasses of oxides and oxynitrides, this method's mean error, and its root-mean-square error in a change, were: density 1% low and 5% (45 cases); Young's modulus 18% low and 21% (29 cases); index 1% high and 3% (34 cases); dielectric constant κ 3% low and 37% (76 cases); Tauc gap 13% low and 23% (31 cases, and 1 with no value). Over amorphous materials of all sorts, they were 1% high and 2% for 50 bond lengths, and 1% high and 13% for 53 coordination numbers. No formation energy or thermal conductivity was compared.", "properties": {"density": {"bar": "met", "least_change_taken_as_resolved": "12%"}, "Young's modulus": {"bar": "missed, with an error in a change of 21% (23% among films), against a bar of 11% and 64% for predicting no change", "least_change_taken_as_resolved": "26%"}, "refractive index": {"bar": "missed, with an error in a change of 4.1% among films, against a bar of 3.5% and 19% for predicting no change", "least_change_taken_as_resolved": "7%"}, "dielectric constant κ": {"bar": "missed, with an error in a change of 37% (45% among films), against a bar of 15% and 90% for predicting no change", "least_change_taken_as_resolved": "57%"}, "Tauc gap": {"bar": "missed, with an error in a change of 23%, against a bar of 9% and 39% for predicting no change", "least_change_taken_as_resolved": "26%"}, "mean bond length": {"bar": "missed, with an error in a change of 2.7% among films, against a bar of 2% and 22% for predicting no change", "least_change_taken_as_resolved": "4%"}, "mean coordination number": {"bar": "missed, with an error in a change of 13% (15% among films), against a bar of 10% and 69% for predicting no change", "least_change_taken_as_resolved": "17%"}}}, "atoms_in_the_cell": {"Al": 12, "Hf": 18, "O": 64, "Zr": 5}, "density_g_per_cm3": 6.825, "youngs_modulus_gpa": 148.064, "mean_coordination": 5.714, "mean_bond_length_angstrom": 2.021, "formation_energy_ev_per_atom": -3.552, "bulk_modulus_gpa": 129.753, "shear_modulus_gpa": 56.521, "failures": [], "structure_from_the_learned_potential": {"cubic_cell_side_angstrom": 10.692, "positions_angstrom": {"Al": [[0.264, 6.851, 10.594], [1.996, 1.329, 8.979], [10.13, 0.058, 7.643], [0.248, 0.21, 2.448], [2.271, 6.62, 8.255], [3.448, 6.952, 1.358], [10.463, 5.471, 4.705], [9.664, 9.983, 0.221], [7.185, 6.84, 8.813], [10.549, 2.355, 5.202], [0.104, 2.562, 0.561], [0.745, 8.794, 8.73]], "Hf": [[2.219, 3.735, 6.568], [7.362, 9.983, 8.895], [6.277, 7.549, 4.085], [5.334, 4.728, 2.435], [8.69, 0.235, 4.878], [9.434, 7.703, 2.886], [3.458, 9.773, 3.228], [4.004, 9.463, 9.359], [5.233, 1.767, 9.899], [5.596, 5.376, 6.167], [5.265, 4.998, 9.834], [2.234, 4.507, 10.383], [2.424, 0.527, 5.796], [6.164, 8.621, 0.978], [8.617, 4.961, 0.354], [8.007, 3.997, 4.376], [4.209, 8.6, 6.374], [9.008, 7.756, 6.411]], "O": [[1.768, 2.412, 4.863], [10.527, 0.835, 0.848], [5.288, 9.139, 4.768], [1.946, 0.135, 2.645], [1.837, 6.422, 0.611], [5.384, 8.746, 8.028], [6.387, 1.003, 8.328], [6.634, 4.74, 0.837], [1.708, 4.78, 8.214], [6.765, 3.157, 3.136], [0.163, 3.467, 6.654], [1.555, 4.993, 4.94], [4.101, 4.14, 6.118], [7.125, 4.039, 6.237], [4.536, 6.844, 5.145], [6.279, 3.385, 9.007], [3.505, 10.3, 7.198], [9.893, 5.952, 6.394], [3.929, 0.773, 4.39], [0.509, 6.887, 8.729], [8.464, 5.632, 9.106], [9.204, 0.059, 9.256], [7.094, 0.535, 3.913], [8.974, 8.868, 4.735], [7.48, 8.195, 2.582], [1.435, 3.465, 1.515], [3.537, 5.883, 9.243], [8.038, 8.19, 8.147], [8.658, 2.271, 5.524], [0.062, 8.666, 10.371], [0.029, 4.955, 10.225], [7.959, 9.352, 0.157], [2.565, 9.19, 5.047], [2.805, 7.916, 2.752], [0.227, 0.745, 6.145], [9.582, 6.599, 1.151], [9.087, 3.065, 8.518], [8.376, 0.167, 6.938], [10.158, 1.08, 3.752], [9.274, 3.294, 0.981], [3.439, 0.685, 9.776], [8.809, 5.915, 3.917], [10.1, 3.806, 4.137], [4.173, 3.042, 2.847], [0.391, 7.048, 4.018], [5.157, 10.118, 2.198], [7.111, 7.101, 5.903], [4.088, 8.331, 0.347], [5.755, 10.183, 10.21], [5.903, 5.909, 8.058], [4.027, 5.235, 0.865], [3.301, 5.418, 3.224], [0.98, 10.647, 8.63], [5.254, 7.008, 2.291], [6.399, 7.043, 10.349], [10.033, 9.429, 2.096], [2.65, 7.026, 6.588], [1.179, 2.632, 9.824], [6.275, 5.367, 4.137], [2.466, 8.354, 8.758], [2.519, 1.94, 7.377], [10.398, 8.984, 7.274], [3.893, 3.343, 9.919], [5.841, 1.821, 1.013]], "Zr": [[10.24, 4.74, 8.155], [2.433, 6.861, 4.492], [7.611, 2.442, 7.506], [5.583, 1.375, 2.937], [2.336, 3.653, 3.281]]}}, "structure_relaxed_by_dft": {"cubic_cell_side_angstrom": 10.687, "positions_angstrom": {"Al": [[0.258, 6.849, 10.596], [1.993, 1.331, 8.971], [10.122, 0.049, 7.636], [0.259, 0.213, 2.444], [2.27, 6.609, 8.255], [3.447, 6.959, 1.353], [10.457, 5.469, 4.699], [9.663, 9.983, 0.217], [7.172, 6.847, 8.793], [10.544, 2.352, 5.199], [0.096, 2.565, 0.552], [0.753, 8.785, 8.718]], "Hf": [[2.219, 3.734, 6.566], [7.36, 9.975, 8.883], [6.263, 7.545, 4.078], [5.325, 4.722, 2.44], [8.695, 0.234, 4.88], [9.433, 7.704, 2.882], [3.479, 9.759, 3.253], [4.009, 9.471, 9.353], [5.227, 1.77, 9.891], [5.597, 5.371, 6.162], [5.262, 5.007, 9.838], [2.237, 4.502, 10.386], [2.419, 0.522, 5.807], [6.163, 8.623, 0.98], [8.617, 4.955, 0.344], [8.006, 3.995, 4.37], [4.181, 8.581, 6.391], [9.005, 7.75, 6.4]], "O": [[1.764, 2.406, 4.867], [10.534, 0.834, 0.841], [5.234, 9.124, 4.752], [1.955, 0.129, 2.661], [1.834, 6.419, 0.615], [5.393, 8.738, 8.024], [6.383, 1.009, 8.32], [6.63, 4.753, 0.838], [1.713, 4.775, 8.21], [6.747, 3.16, 3.141], [0.163, 3.461, 6.651], [1.547, 4.988, 4.942], [4.106, 4.124, 6.1], [7.133, 4.05, 6.234], [4.535, 6.836, 5.147], [6.269, 3.394, 8.997], [3.527, 10.302, 7.207], [9.887, 5.945, 6.386], [3.927, 0.774, 4.408], [0.514, 6.88, 8.729], [8.459, 5.648, 9.09], [9.211, 0.056, 9.246], [7.089, 0.529, 3.925], [8.972, 8.859, 4.726], [7.479, 8.181, 2.577], [1.429, 3.463, 1.505], [3.531, 5.884, 9.247], [8.037, 8.189, 8.132], [8.653, 2.27, 5.523], [0.066, 8.664, 10.36], [0.02, 4.953, 10.224], [7.952, 9.368, 0.159], [2.549, 9.19, 5.072], [2.819, 7.905, 2.765], [0.215, 0.743, 6.14], [9.565, 6.606, 1.14], [9.072, 3.085, 8.535], [8.369, 0.138, 6.934], [10.158, 1.08, 3.746], [9.264, 3.289, 0.993], [3.433, 0.695, 9.772], [8.806, 5.911, 3.904], [10.096, 3.802, 4.137], [4.165, 3.029, 2.836], [0.389, 7.045, 4.02], [5.162, 10.11, 2.198], [7.107, 7.096, 5.897], [4.087, 8.331, 0.346], [5.75, 10.19, 10.202], [5.887, 5.908, 8.049], [4.023, 5.24, 0.87], [3.313, 5.392, 3.242], [0.991, 10.636, 8.608], [5.251, 7.005, 2.283], [6.394, 7.053, 10.33], [10.038, 9.426, 2.089], [2.652, 7.007, 6.588], [1.174, 2.635, 9.81], [6.281, 5.373, 4.131], [2.478, 8.348, 8.731], [2.52, 1.941, 7.378], [10.398, 8.968, 7.265], [3.895, 3.349, 9.932], [5.84, 1.825, 1.01]], "Zr": [[10.237, 4.743, 8.147], [2.437, 6.839, 4.491], [7.598, 2.454, 7.51], [5.584, 1.38, 2.937], [2.33, 3.631, 3.273]]}}, "run_times": ["melt and quench on the learned potential PET-MAD-S 1.6 (with VASP's single points, to correct its pressure), 6 runs (99 to 101 atoms): 4,683 to 7,571 s each on 4 vCPUs (AMD EPYC).", "r²SCAN+rVV10 relaxation in VASP, 6 runs (99 to 101 atoms): 208 to 364 s each on 16 vCPUs (AMD EPYC, Intel Xeon).", "r²SCAN response to a field in VASP, 4 runs (99 to 101 atoms): 1,119 to 1,596 s each on 16 vCPUs (AMD EPYC).", "r²SCAN+rVV10 force constants in VASP, 4 runs (99 to 101 atoms): 543 to 737 s each on 16 vCPUs (AMD EPYC).", "r²SCAN+rVV10 elastic constants in VASP, 6 runs (99 to 101 atoms): 665 to 1,148 s each on 16 vCPUs (AMD EPYC, Intel Xeon).", "HSE06 levels in VASP, 4 runs (99 to 101 atoms): 170 to 368 s each on 16 vCPUs (AMD EPYC, Intel Xeon).", "r²SCAN optical spectrum in VASP, 4 runs (99 to 101 atoms): 454 to 748 s each on 16 vCPUs (AMD EPYC)."]}